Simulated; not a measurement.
{"formula": "Mo3AlB4", "space_group": "Pmmm", "property": "Bader charges", "method": {"name": "r²SCAN, with Bader's analysis of the density", "program": "our DFT code", "known_error": "In our tests on over 100 crystals, our DFT code's and VASP's mean charges of an element differed by 0.01 e in the median, and by about 0.3 e at most, in perchlorates, where our DFT code's match a calculation with all the electrons."}, "notes": ["Sites are numbered by element in the order of the structure's list, and are given only where an element's atoms differ by 0.05 e or more.", "A Bader charge is not an oxidation state: in a salt it's usually smaller, and in an alloy it also counts how the atoms share the space.", "Our own script averages the atoms' charges, and gives any maximum of the density on a bond between two like atoms of a non-metal or metalloid to those atoms.", "Electrons between the atoms, as in an electride, count as an atom's unless the density has a maximum there."], "values": {"mean_charges_e": {"Mo": 0.44, "Al": 1.77, "B": -0.77}, "charges_of_unlike_sites_e": {"Mo1": 1.07, "Mo2": 0.12, "B1": -0.96, "B2": -0.58}, "mean_basin_volumes_Å3": {"Mo": 14.0, "Al": 6.5, "B": 8.2}}, "structure": {"cell": {"a": 3.078, "b": 3.155, "c": 8.364}, "sites": [["Mo", "1a", 0, 0, 0], ["Mo", "2s", 0.5, 0, 0.3024], ["Al", "1g", 0, 0.5, 0.5], ["B", "2r", 0, 0.5, 0.2222], ["B", "2t", 0.5, 0.5, 0.108]], "relaxed_in": "r²SCAN", "starting_structure": "a calculated one from the Open Quantum Materials Database"}, "ground_state": {"method": "r²SCAN", "program": "our DFT code", "energy_above_hull_meV_per_atom": 38, "magnetic_order": "none"}, "run_times": {"this_property": ["Our DFT code, r²SCAN single point with Bader charges (8 atoms, 1,056 k-points): 31 s on 4 vCPUs (AMD EPYC)."]}}